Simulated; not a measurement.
{"formula": "SnTa3S6", "space_group": "P6_3/mcm", "property": "surface energy and work function", "of": {"face": "(0 0 0 1)", "termination": "half a plane of Sn, with 3 S at 2.09 Å beneath it as cut"}, "method": {"name": "r²SCAN on a slab", "program": "dft", "known_error": "In our r²SCAN tests, work functions were 0.2 eV too low on average and up to 0.7 (37 faces of 16 crystals), and five elements' mean surface energies within 21% of measurement; compounds' are untested."}, "notes": ["The surface stress is rough: in our test on one face of a metal, it went from 0.8 to 1.9 N/m with the mesh and the thickness.", "The cut leaves half of one plane on each side, and a face that ends in a whole plane can have very different values.", "The cut breaks 10.3 Sn–S (2.86 Å) bonds per nm², for the two new faces together.", "The slab is bare and stoichiometric. A learned potential (PET-OMat) chose its cut and starting positions, from which r²SCAN relaxed it. A reconstruction may have been missed, and no other thickness was tried.", "The values leave out spin–orbit coupling."], "caution": "Some of these results are doubtful; see the notes after them.", "values": {"surface_energy_J_per_m2": 0.17, "work_function_eV": 4.21, "tensile_surface_stress_averaged_over_directions_N_per_m": -0.1, "outer_atoms_move_out_from_slab_middle_A": {"Sn": -0.44}}, "structure": {"cell": {"a": 5.791, "c": 14.584}, "sites": [["Sn", "2b", 0, 0, 0], ["Ta", "2a", 0, 0, 0.25], ["Ta", "4c", "1/3", "2/3", 0.25], ["S", "12k", 0.3351, 0, 0.1436]], "relaxed_in": "r²SCAN", "starting_structure": "a calculated one from the Materials Project", "slab": {"atoms": 40, "thickness_A": 14.6, "surface_cell": {"a": 5.79, "b": 10.03, "gamma": 90.0}}}, "ground_state": {"method": "r²SCAN", "program": "dft", "energy_above_hull_meV_per_atom": 0, "magnetic_order": "none"}, "notes_on_the_results": {"notes": ["The atoms of so soft a crystal can stay where the learned potential left them, with forces under the limit, so the outer atoms' moves are unsure."]}, "run_times": {"this_property": ["The learned potential PET-OMat, first guess at the structure, which DFT may not use (20 atoms): 15 s on 4 vCPUs (AMD EPYC).", "The learned potential PET-OMat, screening and relaxations of candidate slabs, 2 runs: 2.5 min (at most 112 atoms, 12 faces) and 7.6 min (at most 200 atoms, 2 faces) on 16 vCPUs.", "r²SCAN relaxation in a fixed cell (40 atoms, 28 k-points, cell with vacuum, 6 steps): 86 s on 16 vCPUs (Intel Xeon).", "r²SCAN single point, 2 runs (40 atoms): 1.8 min (60 k-points, cell with vacuum) and 6.6 min (300 k-points) on 4 vCPUs (Intel Xeon).", "Together these used 3.6 vCPU-hours."]}}